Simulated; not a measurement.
{"formula": "Co(C2H8N2)(C2O4)", "space_group": "P-1", "property": "Raman spectrum", "method": {"name": "harmonic modes at Γ, from force constants by displacements in r²SCAN+rVV10, and Raman tensors by perturbation theory in PBEsol, with Placzek's formula for a powder's areas at 532 nm and 300 K, off resonance", "program": "The DFT code, with our own scripts for the modes, their symmetries and their areas", "known_error": "In our tests on 11 magnets with a gap, ten of them with a U, half of 62 measured Raman lines were met within 1.2%, and nine in ten within 3.8%."}, "notes": ["Strongest means of largest area. Widths aren't calculated, and a narrow line may stand taller.", "At third order the DFT code takes a magnet only in a GGA without a U, whose gap is usually far too narrow, and the response may then be several times too large. So the lines' areas, the permittivity and any longitudinal frequency are unsettled, and nothing that rests on them counts as a value.", "Only a few kinds of bond are examined in naming a mode's motion, so it may also stretch others.", "Scattering by magnons is left out.", "The remaining notes are on the crystal's structure and ground state.", "Without a U, the gap in r²SCAN+rVV10 of a compound with moments on an open d shell can be several times too narrow.", "r²SCAN+rVV10 can choose the wrong magnetic order, or give one to a crystal that really has none."], "caution": "Some of these results are doubtful; see the notes after them.", "values": {"lines_allowed_by_symmetry": 27, "strongest_line_cm-1": null, "strongest_line_percent_of_area": null, "strongest_line_efficiency_1e-9_per_cm_per_sr": null, "total_efficiency_1e-9_per_cm_per_sr": null, "lines": [{"frequency_cm-1": 113, "symmetry": "Ag", "area_percent_of_strongest": null, "kinetic_energy_and_motion": "O 73%; turns C₂O₄ groups"}, {"frequency_cm-1": 160, "symmetry": "Ag", "area_percent_of_strongest": null, "kinetic_energy_and_motion": "H 43%, N 32%; turns C₂H₈N₂ groups"}, {"frequency_cm-1": 183, "symmetry": "Ag", "area_percent_of_strongest": null, "kinetic_energy_and_motion": "O 77%; turns C₂O₄ groups"}, {"frequency_cm-1": 199, "symmetry": "Ag", "area_percent_of_strongest": null, "kinetic_energy_and_motion": "C 31%, H 27%, N 25%; turns C₂H₈N₂ groups"}, {"frequency_cm-1": 238, "symmetry": "Ag", "area_percent_of_strongest": null, "kinetic_energy_and_motion": "O 89%; turns C₂O₄ groups"}, {"frequency_cm-1": 258, "symmetry": "Ag", "area_percent_of_strongest": null, "kinetic_energy_and_motion": "N 58%, C 15%; turns C₂H₈N₂ groups"}, {"frequency_cm-1": 495, "symmetry": "Ag", "area_percent_of_strongest": null, "kinetic_energy_and_motion": "O 69%; bends C₂O₄ groups"}, {"frequency_cm-1": 538, "symmetry": "Ag", "area_percent_of_strongest": null, "kinetic_energy_and_motion": "N 49%, O 20%, H 19%; bends C₂H₈N₂ groups"}, {"frequency_cm-1": 595, "symmetry": "Ag", "area_percent_of_strongest": null, "kinetic_energy_and_motion": "O 83%, C 17%; bends C₂O₄ groups"}, {"frequency_cm-1": 610, "symmetry": "Ag", "area_percent_of_strongest": null, "kinetic_energy_and_motion": "H 89%; bends C₂H₈N₂ groups"}, {"frequency_cm-1": 848, "symmetry": "Ag", "area_percent_of_strongest": null, "kinetic_energy_and_motion": "C 89%; bends C₂O₄ groups"}, {"frequency_cm-1": 904, "symmetry": "Ag", "area_percent_of_strongest": null, "kinetic_energy_and_motion": "O 74%, C 25%; stretches C–C"}, {"frequency_cm-1": 984, "symmetry": "Ag", "area_percent_of_strongest": null, "kinetic_energy_and_motion": "H 76%, C 18%; bends C₂H₈N₂ groups"}, {"frequency_cm-1": 993, "symmetry": "Ag", "area_percent_of_strongest": null, "kinetic_energy_and_motion": "C 41%, H 34%, N 25%"}, {"frequency_cm-1": 1071, "symmetry": "Ag", "area_percent_of_strongest": null, "kinetic_energy_and_motion": "C 61%, H 25%"}, {"frequency_cm-1": 1193, "symmetry": "Ag", "area_percent_of_strongest": null, "kinetic_energy_and_motion": "H 56%, C 31%; bends C₂H₈N₂ groups"}, {"frequency_cm-1": 1322, "symmetry": "Ag", "area_percent_of_strongest": null, "kinetic_energy_and_motion": "H 71%, C 26%; bends C₂H₈N₂ groups"}, {"frequency_cm-1": 1379, "symmetry": "Ag", "area_percent_of_strongest": null, "kinetic_energy_and_motion": "H 93%; bends C₂H₈N₂ groups"}, {"frequency_cm-1": 1397, "symmetry": "Ag", "area_percent_of_strongest": null, "kinetic_energy_and_motion": "H 74%, C 26%; bends C₂H₈N₂ groups"}, {"frequency_cm-1": 1440, "symmetry": "Ag", "area_percent_of_strongest": null, "kinetic_energy_and_motion": "C 64%, O 35%; stretches C–O symmetrically"}, {"frequency_cm-1": 1485, "symmetry": "Ag", "area_percent_of_strongest": null, "kinetic_energy_and_motion": "H 93%; bends C₂H₈N₂ groups"}, {"frequency_cm-1": 1612, "symmetry": "Ag", "area_percent_of_strongest": null, "kinetic_energy_and_motion": "C 76%, O 23%; stretches C–O antisymmetrically"}, {"frequency_cm-1": 1649, "symmetry": "Ag", "area_percent_of_strongest": null, "kinetic_energy_and_motion": "H 94%; bends C₂H₈N₂ groups"}, {"frequency_cm-1": 3052, "symmetry": "Ag", "area_percent_of_strongest": null, "kinetic_energy_and_motion": "H 95%; stretches C–H symmetrically"}, {"frequency_cm-1": 3109, "symmetry": "Ag", "area_percent_of_strongest": null, "kinetic_energy_and_motion": "H 91%; stretches C–H antisymmetrically"}, {"frequency_cm-1": 3378, "symmetry": "Ag", "area_percent_of_strongest": null, "kinetic_energy_and_motion": "H 95%; stretches N–H symmetrically"}, {"frequency_cm-1": 3464, "symmetry": "Ag", "area_percent_of_strongest": null, "kinetic_energy_and_motion": "H 92%; stretches N–H antisymmetrically"}], "optical_modes_by_where_symmetry_allows_them": {"Raman": "27Ag", "infrared": "27Au"}, "mean_electronic_permittivity_in_PBEsol": null}, "structure": {"cell": {"a": 5.409, "b": 5.468, "c": 5.745, "alpha": 105.33, "beta": 94.31, "gamma": 101.52}, "sites": [["N", "2i", 0.3023, 0.1369, 0.2997], ["H", "2i", 0.2245, 0.8592, 0.4902], ["H", "2i", 0.2514, 0.2725, 0.4353], ["H", "2i", 0.4218, 0.7884, 0.2599], ["H", "2i", 0.4575, 0.2323, 0.2418], ["Co", "1a", 0, 0, 0], ["C", "2i", 0.0974, 0.493, 0.9083], ["C", "2i", 0.3817, 0.9427, 0.4061], ["O", "2i", 0.1632, 0.6895, 0.8332], ["O", "2i", 0.1752, 0.2869, 0.847]], "relaxed_in": "r²SCAN+rVV10", "starting_structure": "a measured one from the Crystallography Open Database"}, "ground_state": {"method": "r²SCAN+rVV10", "program": "dft", "energy_above_hull_meV_per_atom": 104, "magnetic_order": "antiferromagnetic"}, "notes_on_the_results": {"notes": ["By the unsettled areas, the line of largest area, at 1440 cm⁻¹ and of symmetry Ag, has an efficiency of 2758 × 10⁻⁹ per cm and steradian, and 54% of the area of all the lines. Together, they have 5119 × 10⁻⁹ per cm and steradian.", "In the vibration at 1440 cm⁻¹, with the largest move of an atom taken as 0.1 Å, the first-order changes of length include +0.08 to +0.10 Å for C–O (1.25 to 1.26 Å long) and −0.20 to −0.01 Å for C–C (1.52 to 1.54 Å long, and changing most at 1.54).", "For the three strongest lines by the unsettled areas, the sites with at least 15% of the kinetic energy are: C1 (64%), O1 (19%) and O2 (17%) in the Ag line at 1440 cm⁻¹; O1 (35%) and O2 (34%) in the Ag line at 495 cm⁻¹; N (49%) in the Ag line at 538 cm⁻¹. An element's sites are numbered in the structure's order.", "With a least direct gap of only 0.46 eV in PBEsol, the Raman strengths are rough, and in our test a gap of 1.2 eV gave ZnO the wrong strongest line. They grow fast as a gap narrows, so any error in the gap shows in them, and a laser of 2.33 eV that is near the real gap, or above it, gives other strengths, by resonance.", "A separate calculation of its harmonic spectrum, by frozen waves, found no imaginary mode at its own wavevectors.", "The remaining notes are on the crystal's structure and ground state.", "The crystal's relaxation began in space group C2/m with 19 atoms in the primitive cell, and didn't keep that symmetry."]}, "run_times": {"this_property": ["r²SCAN+rVV10 finite-difference Γ-point phonons with their ground state (38 atoms, 48 k-points, spin-polarised): 43 min on 16 vCPUs (Intel Xeon).", "PBEsol single point, 3 runs (38 atoms, spin-polarised): from 6 s (36 k-points) to 19 s (140 k-points) on 16 vCPUs, summing to 33 s.", "PBEsol DFPT Raman tensors and χ⁽²⁾ with their ground state (38 atoms, 48 k-points, 4×4×4 k-mesh for the field's response in a reduced basis, spin-polarised): 19 min on 16 vCPUs (AMD EPYC).", "PBEsol single point with band energies, 2 runs (38 atoms, 140 k-points, spin-polarised): 23 s (bands at 227 k-points) and 41 s (bands at 73 k-points) on 16 vCPUs.", "Together these used 17 vCPU-hours."]}}